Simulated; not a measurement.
{"formula": "HfRh2Al5", "space_group": "I4/mmm", "property": "optical response and colour of a metal", "method": {"name": "r²SCAN", "program": "dft", "known_error": "In our tests on 21 metals, its reflectance near 633 nm missed the measured one by 4 percentage points in the median, but by 19 to 28 in copper, TiN and AuAl₂, and in an earlier test by 38 in VN."}, "notes": ["The spectrum is that of independent particles, without local fields or spin–orbit coupling. The free electrons' damping isn't calculated, but taken as 0.1 eV. The transitions between bands are smeared by 0.1 eV, and their lifetimes, which would smooth peaks and dips, are left out.", "A reflectance is a flat surface's at normal incidence, and the colour is that of its mirror reflection in daylight. They and ε are means over polarisations. The film is free-standing and has that mean ε, and the sunlight is AM1.5G. The sphere is far smaller than the wavelength, and a value for a range is a mean over photon energy. The dip is the lowest clear local minimum from 390 to 750 nm, and its place is only rough.", "The lowest plasmon is taken as the first energy at which ε₁ rises through zero with an ε₂ under 2, or under 5 if that zero is sharp. The strongest peak of energy loss can lie far higher. Over 8 eV ε₁ often grazes zero, so the plasmon can be many eV wide, and another zero could have counted. Its energy hasn't been tested against measurement."], "structure": {"cell": {"a": 4.06, "c": 14.858}, "sites": [["Hf", "2a", 0, 0, 0], ["Rh", "4e", 0, 0, 0.2385], ["Al", "2b", 0, 0, 0.5], ["Al", "8g", 0, 0.5, 0.1441]], "relaxed_in": "r²SCAN", "starting_structure": "a calculated one from the Alexandria database"}, "values": {"unscreened_plasma_energy_of_free_electrons_eV": 3.68, "least_unscreened_plasma_energy_over_polarisations_eV": 2.72, "polarisation_of_plasmon_and_onset": "across c", "lowest_plasmon_eV": 17.92, "interband_onset_eV": null, "reflectance_percent": {"450 nm": 53, "550 nm": 49, "633 nm": 52, "650 nm": 52}, "permittivity_at_633_nm": {"ε1": 4.8, "ε2": 22}, "dip_in_reflectance": {"wavelength_nm": 520, "reflectance_percent": 48}, "interband_ε2": {"0.5 eV": 32, "0.75 eV": 19, "1 eV": 24, "1.25 eV": 29, "1.5 eV": 29, "2 eV": 22, "3 eV": 15, "5 eV": 11}, "colour_CIELAB": {"L*": 76, "a*": 3, "b*": -2, "C*": 4}, "sunlight_absorbed_by_an_opaque_piece_percent": 46, "daylight_through_a_10_nm_film_percent": 22, "width_of_hyperbolic_range_eV": 0.0, "absorption_of_a_small_sphere_in_water_um2_per_um3": {"400 to 700 nm": 13, "700 to 1350 nm": 4.7}, "mean_interband_ε2_from_800_to_2500_nm": 25}, "ground_state": {"method": "r²SCAN", "program": "dft", "energy_above_hull_meV_per_atom": 69, "magnetic_order": "none"}, "notes_on_the_results": {"notes": ["The free electrons' plasma energy is 3.68 eV (4.1 across c and 2.7 along c). The plasmon is given for light polarised across c, where the crystal conducts best. That polarisation's ε₁ first rises through zero at 0.87 eV, but with an ε₂ of 20 that is too damped to count as a plasmon. The lowest zero that is sharp, or has little loss, is the plasmon at 17.92 eV.", "Up to 8 eV, the mean ε₂ of the transitions between bands has a local peak of 30 at 1.4 eV. For light polarised across c, the ε₂ of the transitions between bands is already over 1 at 0.3 eV, the lowest energy that is looked at, so no onset is given. A clear window, in which it stays under 1 just above the plasmon, is looked for only where the plasmon lies under 5 eV.", "At 633 nm, depending on the polarisation, it reflects 50% across c and 56% along c, a contrast of 6 points.", "The absorption of a small sphere of it in water has no strong, clear peak between 0.5 and 5 eV, but rises to 49 μm² per μm³ by 5 eV. The sphere's plasmon needs ε₁ near −3.5 and a small ε₂.", "From 2.93 eV to 4.55 eV, ε₁ is negative for one polarisation and positive for another, and that is the widest of several such stretches. But to count as hyperbolic it has to be larger in size than ε₂ in both, and no such range is 0.05 eV wide. Within that stretch it comes nearest at 3.17 eV, where ε is 2.6 + 12i across c and −4.1 + 19i along c."]}, "run_times": {"this_property": ["r²SCAN single point with independent-particle optics (8 atoms, 512 k-points, 92 bands, k·p interpolation between the k-points): 76 s on 4 vCPUs (AMD EPYC)."]}}